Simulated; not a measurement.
{"formula": "CaMnSiO4", "space_group": "Cmcm", "property": "effective masses", "method": {"name": "r²SCAN+U without spin–orbit coupling or phonons, as the bare bands' conductivity masses, averaged over each edge's carriers at 300 K", "program": "The DFT code and BoltzTraP2 26.3.1"}, "notes": ["A carrier's mass is the harmonic mean over directions.", "The distance to the next band is the least at one k-point, among the states within 0.1 eV of the edge.", "The moments are held in their order, which a real crystal may have lost at 300 K. Another order, even of nearly the same energy, can halve or double a heavy mass.", "These masses can depend strongly on the U, and with the same U two codes differed by a quarter in one of our tests. Real carriers in such a crystal may hop as small polarons, which are left out.", "The remaining notes are on the crystal's structure and ground state.", "In our tests on oxides of divalent Mn or Ni, the gap in r²SCAN with a U was mostly too narrow, by up to 1.8 eV.", "r²SCAN+U can choose the wrong magnetic order, or give one to a crystal that really has none."], "caution": "Some of these results are doubtful; see the notes after them.", "structure": {"cell": {"a": 5.907, "b": 9.045, "c": 6.501}, "sites": [["Ca", "4a", 0, 0, 0], ["Mn", "4c", 0, 0.3341, 0.25], ["Si", "4c", 0, 0.642, 0.25], ["O", "8f", 0, 0.2557, 0.5446], ["O", "8g", 0.2182, 0.5272, 0.25]], "relaxed_in": "r²SCAN+U (U = 1.7 eV on Mn)", "starting_structure": "a calculated one from the Alexandria database"}, "values": {"electron_mass_mₑ": 0.46, "electron_masses_by_direction_mₑ": {"along c": 0.43, "along b": 0.47, "along a": 0.48}, "electron_density_of_states_mass_mₑ": 0.45, "effective_density_of_conduction_states_at_300_K_per_cm3": 7.7e+18, "distance_to_the_next_conduction_band_of_its_spin_eV": 1.13, "hole_mass_mₑ": 3.5, "hole_masses_by_direction_mₑ": {"along c": 1.4, "along a": 14, "along b": 25}, "hole_density_of_states_mass_mₑ": 7.3, "effective_density_of_valence_states_at_300_K_per_cm3": 5e+20, "distance_to_the_next_valence_band_of_its_spin_eV": 0.0}, "ground_state": {"method": "r²SCAN+U", "program": "dft", "energy_above_hull_meV_per_atom": 44, "magnetic_order": "antiferromagnetic"}, "notes_on_the_results": {"notes": ["The magnetic cell is twice as large as the crystal's primitive cell. That folds the bands, so the next band can be the same one, brought from another wavevector.", "The remaining notes are on the crystal's structure and ground state.", "The crystal lies 44 meV per atom above another structure of this formula, one from the Materials Project in space group Pnma."], "on_the_method": {"known_error": "We have no test on magnets or on bands as narrow as its holes', whose masses depend strongly on the functional and the U, and whose real carriers often hop as small polarons."}}, "run_times": {"this_property": ["r²SCAN+U single point with band energies, 7 runs (28 atoms, 120 k-points, spin-polarised): from 20 s (bands at 1 k-point) to 98 s (bands at 320 k-points) on 16 vCPUs (AMD EPYC), summing to 6.8 min.", "BoltzTraP2, band interpolation and Boltzmann transport (28 atoms, 10 bands, 528 irreducible k-points): 14 s on 4 vCPUs (AMD EPYC).", "Together these used 1.8 vCPU-hours."]}}